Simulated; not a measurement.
{"material": "amorphous SiO₂/largely crystalline HfO₂ with an oxide layer of 75% Ca and 25% Na", "family": "dipole layers between amorphous silica and largely crystalline hafnia", "design": {"dopant": "Ca", "codopant": "Na", "share": 25}, "added_cations_1e14_per_cm2": {"Ca": 5.44, "Na": 1.81}, "method": "Learned potentials made this structure. NEP89 quenched the two films, and PET-MAD relaxed them, and then, with every mass set to 25 u, melted the middle of the stack at 5000 K, held it at 3200 K for 4.5 ps, cooled it to 1400 K in 9 ps and then to 100 K, and relaxed it. r²SCAN at 500 eV (PAW, Γ point, dipole correction) then relaxed it for up to 12 steps, towards 0.12 eV/Å. Atoms tagged 0 stayed where the potentials put them, and those tagged 2 moved as one body. The undoped stacks' and crystalline oxides' values were calculated beforehand in the DFT code, with the same PAW files. A threshold shift is the vacuum step of a blank, which is the same stack with a layer of HfO₂, less this stack's.", "check_against_measurements": "This method missed its check: for six elements, differences between mean shifts were 0.32 V off, where 0.25 was allowed and predicting no change gives 0.44. That supports a large change's direction, and not its size. The other quantities are unchecked. No measured shift was compared for Ca. No measured shift was compared for Na.", "limits": "There is no silicon channel, gate metal or fixed charge, and the layer was put at the interface by hand. The potentials have no explicit long-range electrostatics. PET-MAD's energies favour large dipoles more than r²SCAN's do, so it probably exaggerates differences between layers. The slab's free faces can set its gap. The melt's height is fixed by an assumed volume for each oxide, which the added thickness mostly repeats.", "note": "This is one small glass. Its step scatters from glass to glass by 0.6 to 1.2 V, depending on the layer, so only the mean of many is a prediction. A state's shares are as the DFT code divides it among the atoms, and another division would give other shares.", "zero_of_the_shifts": "The blank only adds HfO₂ to HfO₂, which should shift nothing, yet its vacuum step lies 0.26 ± 0.05 V from that of the stack with no layer, for an unknown cause. So the zero of these shifts is unsure by about that much, and those from the blank were mostly more negative than the measured ones.", "threshold_shift_of_all_cells_V": {"mean": -1.138, "standard_error": 0.086, "cells": 128, "mean_from_the_stack_with_no_layer": -0.874}, "r2SCAN": {"vacuum_step_hafnia_less_silica_eV": -0.704, "slab_gap_eV": 4.43, "highest_filled_state_shares": {"O": 0.94, "Si": 0.0, "Hf": 0.04, "Ca": 0.01, "Na": 0.01}, "lowest_empty_state_shares": {"O": 0.41, "Si": 0.0, "Hf": 0.59, "Ca": 0.01, "Na": 0.0}, "threshold_shift_V": -0.711, "largest_force_left_eV_per_angstrom": 0.078, "dopants": {"Ca": {"effective_coordination_number": 4.94, "oxygen_bond_angstrom": 2.358, "share_of_its_oxygens_on_Si": 0.41, "share_of_its_oxygens_on_Hf": 0.63}, "Na": {"effective_coordination_number": 3.97, "oxygen_bond_angstrom": 2.354, "share_of_its_oxygens_on_Si": 0.43, "share_of_its_oxygens_on_Hf": 0.71}}, "Si_O_Si_bridges": 43, "oxygens_on_one_Si": 10, "O_O_bonds": 0}, "structure_from_the_learned_potentials": {"cell_angstrom": [10.5, 10.5, 28.0], "elements": "O O O O O Si Si O Si Si Si O Si Si O O O Si O Si Si O O Si Si Si O O O O O Si O O O O O O O O Si O O O Si O O O O O O O O Si O O O Si Si O Si Si Si O Si O Si O O O O O Hf O O O Hf O Hf O O O O O O O Hf O O O Hf Hf O O O O Hf O O O O O O Hf Hf O Hf O Hf O O Hf O O Hf Hf O O Hf O Hf O Hf O Hf O Hf O O Hf O Hf O O Hf O O O O O O O Hf Hf Ca O Ca Ca O Na O Na O Ca O Ca Ca O O", "tags": "101011000000111100101101001100010011001110100001010111001011010010110110211222221212112212212221212111111112222111222112211211122212121221211211111111111111111", "positions_angstrom": [[9.772, 7.372, 10.749], [6.463, 9.793, 5.12], [8.486, 5.369, 12.397], [7.145, 3.904, 5.501], [6.97, 4.282, 14.425], [9.257, 0.782, 8.844], [5.062, 9.721, 5.958], [4.737, 3.018, 6.044], [2.286, 0.317, 6.038], [1.471, 7.931, 7.307], [6.609, 5.971, 8.393], [3.157, 4.156, 7.774], [2.158, 5.628, 11.618], [9.55, 5.792, 11.256], [1.117, 8.12, 8.899], [2.816, 4.377, 12.311], [5.326, 6.929, 8.019], [5.747, 4.28, 6.236], [2.629, 7.067, 12.249], [3.699, 2.698, 7.234], [0.116, 8.642, 10.05], [5.055, 2.098, 10.991], [3.79, 0.089, 5.402], [6.038, 1.792, 12.299], [8.681, 3.822, 6.069], [6.807, 9.943, 8.388], [9.674, 9.885, 9.574], [4.606, 8.715, 13.577], [4.597, 8.189, 5.848], [6.177, 4.528, 7.787], [0.676, 4.201, 8.413], [3.8, 1.802, 9.999], [8.748, 3.639, 7.689], [8.982, 10.395, 5.181], [9.305, 4.77, 10.037], [6.826, 6.304, 9.966], [1.889, 9.407, 6.749], [8.011, 6.479, 7.673], [9.719, 2.159, 9.603], [7.62, 0.778, 8.842], [2.175, 4.219, 9.054], [4.516, 2.015, 8.453], [6.856, 0.429, 12.383], [9.978, 0.842, 7.397], [9.97, 1.032, 5.781], [5.452, 10.163, 7.497], [8.366, 7.775, 5.358], [2.579, 2.908, 9.94], [2.732, 6.909, 7.055], [0.966, 9.285, 11.269], [0.962, 0.732, 5.174], [0.972, 1.314, 12.227], [3.042, 0.479, 10.681], [4.235, 7.353, 12.721], [9.45, 2.54, 5.422], [2.49, 1.681, 6.911], [7.231, 8.147, 11.946], [7.912, 9.303, 5.699], [6.375, 7.742, 10.681], [6.453, 8.972, 9.611], [9.066, 6.73, 6.413], [8.029, 3.974, 13.247], [4.341, 6.862, 6.709], [4.889, 5.607, 5.804], [1.893, 0.078, 11.867], [9.337, 5.275, 5.731], [9.742, 3.667, 8.95], [4.866, 7.439, 11.214], [0.046, 7.358, 6.743], [2.307, 5.54, 9.99], [7.086, 3.09, 12.149], [7.828, 9.237, 7.333], [9.694, 9.61, 21.34], [9.86, 8.416, 17.185], [1.374, 4.268, 15.271], [0.307, 0.86, 21.06], [7.026, 7.859, 22.431], [5.874, 2.61, 22.87], [4.435, 2.608, 21.35], [3.066, 9.601, 22.813], [9.626, 9.799, 19.269], [0.622, 6.11, 22.876], [8.871, 9.297, 14.051], [5.875, 6.113, 22.87], [4.454, 9.463, 19.175], [9.314, 3.101, 13.641], [7.026, 4.36, 22.436], [3.065, 6.104, 22.824], [1.918, 6.286, 17.845], [0.308, 4.358, 21.063], [9.691, 2.61, 21.343], [8.647, 8.014, 15.531], [3.029, 0.858, 20.865], [5.554, 4.358, 21.054], [3.066, 2.6, 22.829], [2.001, 9.378, 18.579], [9.693, 6.11, 21.339], [1.923, 7.439, 15.019], [0.622, 2.607, 22.88], [1.539, 10.133, 15.895], [4.408, 6.031, 19.17], [9.614, 2.696, 19.279], [10.102, 4.584, 17.327], [3.319, 0.723, 18.697], [6.769, 9.226, 13.595], [6.956, 5.278, 17.935], [5.723, 9.467, 17.232], [5.556, 7.856, 21.045], [4.437, 6.106, 21.35], [3.032, 7.846, 20.864], [8.313, 2.614, 22.808], [0.849, 5.863, 16.12], [9.868, 6.62, 14.943], [4.796, 4.028, 16.678], [1.774, 7.855, 22.449], [1.773, 4.355, 22.456], [8.282, 4.36, 20.851], [1.572, 1.49, 18.136], [8.512, 8.147, 18.706], [8.282, 0.864, 20.851], [7.023, 0.86, 22.433], [9.294, 6.276, 19.246], [3.148, 7.664, 18.597], [8.313, 9.61, 22.801], [8.6, 4.455, 18.625], [4.191, 2.583, 19.215], [8.237, 1.14, 18.732], [3.03, 4.348, 20.872], [0.623, 9.608, 22.877], [4.439, 9.606, 21.342], [4.104, 8.221, 16.767], [1.775, 0.856, 22.451], [7.053, 2.741, 18.382], [0.31, 7.86, 21.055], [5.324, 4.223, 18.48], [5.874, 9.61, 22.863], [8.314, 6.114, 22.803], [7.128, 9.947, 18.618], [8.284, 7.858, 20.848], [7.233, 7.877, 17.182], [6.97, 7.516, 14.644], [5.552, 0.86, 21.048], [0.474, 10.27, 17.552], [2.936, 9.055, 15.073], [1.07, 3.297, 13.269], [5.115, 2.079, 13.588], [4.962, 4.229, 12.812], [0.504, 7.979, 13.261], [6.414, 10.159, 15.485], [9.977, 2.787, 15.871], [0.528, 5.556, 11.986], [9.215, 0.982, 12.544], [2.31, 9.801, 13.251], [5.695, 2.112, 15.723], [9.338, 0.935, 17.112], [1.427, 3.756, 18.752], [5.889, 5.872, 15.656], [4.489, 0.622, 17.07], [4.686, 6.158, 13.663]]}, "structure_after_r2SCAN": {"cell_angstrom": [10.5, 10.5, 28.0], "elements": "O O O O O Si Si O Si Si Si O Si Si O O O Si O Si Si O O Si Si Si O O O O O Si O O O O O O O O Si O O O Si O O O O O O O O Si O O O Si Si O Si Si Si O Si O Si O O O O O Hf O O O Hf O Hf O O O O O O O Hf O O O Hf Hf O O O O Hf O O O O O O Hf Hf O Hf O Hf O O Hf O O Hf Hf O O Hf O Hf O Hf O Hf O Hf O O Hf O Hf O O Hf O O O O O O O Hf Hf Ca O Ca Ca O Na O Na O Ca O Ca Ca O O", "tags": "101011000000111100101101001100010011001110100001010111001011010010110110211222221212112212212221212111111112222111222112211211122212121221211211111111111111111", "positions_angstrom": [[9.926, 7.492, 10.769], [6.463, 9.793, 5.12], [8.636, 5.591, 12.38], [7.145, 3.904, 5.501], [7.168, 4.476, 14.346], [9.243, 0.825, 8.842], [5.062, 9.721, 5.958], [4.737, 3.018, 6.044], [2.286, 0.317, 6.038], [1.471, 7.931, 7.307], [6.609, 5.971, 8.393], [3.157, 4.156, 7.774], [2.302, 5.778, 11.53], [9.716, 5.91, 11.234], [1.154, 8.181, 8.886], [3.064, 4.574, 12.2], [5.326, 6.929, 8.019], [5.747, 4.28, 6.236], [2.726, 7.227, 12.195], [3.699, 2.698, 7.234], [0.2, 8.768, 10.038], [5.191, 2.359, 10.906], [3.79, 0.089, 5.402], [6.204, 2.041, 12.188], [8.681, 3.822, 6.069], [6.807, 9.943, 8.388], [9.682, 9.939, 9.57], [4.812, 8.927, 13.41], [4.597, 8.189, 5.848], [6.177, 4.528, 7.787], [0.676, 4.201, 8.413], [3.9, 1.958, 9.998], [8.748, 3.639, 7.689], [8.982, 10.395, 5.181], [9.376, 4.866, 10.038], [6.864, 6.299, 9.96], [1.889, 9.407, 6.749], [8.011, 6.479, 7.673], [9.691, 2.204, 9.609], [7.609, 0.793, 8.819], [2.182, 4.278, 9.044], [4.516, 2.015, 8.453], [6.991, 0.658, 12.216], [9.978, 0.842, 7.397], [9.97, 1.032, 5.781], [5.452, 10.163, 7.497], [8.366, 7.775, 5.358], [2.636, 3.017, 9.967], [2.732, 6.909, 7.055], [1.098, 9.501, 11.167], [0.962, 0.732, 5.174], [1.14, 1.538, 12.121], [3.222, 0.609, 10.636], [4.332, 7.521, 12.702], [9.45, 2.54, 5.422], [2.49, 1.681, 6.911], [7.324, 8.237, 11.88], [7.912, 9.303, 5.699], [6.45, 7.755, 10.662], [6.451, 8.962, 9.582], [9.066, 6.73, 6.413], [8.236, 4.17, 13.172], [4.341, 6.862, 6.709], [4.889, 5.607, 5.804], [2.037, 0.288, 11.765], [9.337, 5.275, 5.731], [9.734, 3.714, 8.964], [4.957, 7.407, 11.196], [0.046, 7.358, 6.743], [2.36, 5.654, 9.894], [7.311, 3.297, 12.053], [7.828, 9.237, 7.333], [10.177, 10.29, 21.192], [10.237, 9.093, 16.978], [1.703, 4.744, 15.118], [0.79, 1.541, 20.913], [7.508, 8.54, 22.283], [6.357, 3.29, 22.723], [4.917, 3.289, 21.203], [3.549, 10.282, 22.665], [10.102, 10.482, 19.108], [1.105, 6.791, 22.728], [9.078, 9.679, 13.861], [6.357, 6.794, 22.723], [4.9, 10.094, 19.03], [9.556, 3.36, 13.566], [7.509, 5.041, 22.288], [3.548, 6.785, 22.676], [2.344, 6.838, 17.728], [0.79, 5.039, 20.916], [10.174, 3.291, 21.195], [8.969, 8.487, 15.424], [3.512, 1.539, 20.718], [6.037, 5.039, 20.907], [3.548, 3.281, 22.682], [2.433, 10.011, 18.417], [10.176, 6.791, 21.191], [2.303, 7.914, 14.94], [1.105, 3.288, 22.732], [1.985, 10.718, 15.713], [4.886, 6.709, 19.027], [10.09, 3.367, 19.132], [10.513, 5.206, 17.21], [3.759, 1.36, 18.568], [6.969, 9.486, 13.456], [7.39, 5.856, 17.682], [6.106, 10.033, 17.143], [6.038, 8.537, 20.897], [4.92, 6.787, 21.202], [3.515, 8.527, 20.717], [8.796, 3.294, 22.66], [1.269, 6.355, 15.993], [10.236, 7.111, 14.871], [5.128, 4.562, 16.628], [2.257, 8.536, 22.302], [2.255, 5.036, 22.308], [8.765, 5.04, 20.704], [2.034, 2.119, 17.95], [8.965, 8.84, 18.557], [8.765, 1.545, 20.703], [7.506, 1.541, 22.286], [9.721, 6.953, 19.085], [3.537, 8.261, 18.474], [8.796, 10.291, 22.653], [9.02, 5.123, 18.511], [4.635, 3.222, 19.088], [8.711, 1.804, 18.599], [3.512, 5.028, 20.724], [1.106, 10.288, 22.73], [4.922, 10.287, 21.194], [4.465, 8.797, 16.663], [2.257, 1.537, 22.304], [7.496, 3.396, 18.349], [0.793, 8.541, 20.908], [5.768, 4.848, 18.375], [6.357, 10.29, 22.716], [8.797, 6.794, 22.655], [7.589, 10.631, 18.423], [8.767, 8.538, 20.701], [7.626, 8.498, 17.108], [7.302, 7.862, 14.587], [6.035, 1.541, 20.901], [0.924, 10.918, 17.369], [3.321, 9.519, 14.958], [1.369, 3.481, 13.255], [5.296, 2.398, 13.466], [5.229, 4.553, 12.601], [0.822, 8.318, 13.205], [6.57, 10.513, 15.244], [10.221, 3.453, 15.78], [0.693, 5.598, 11.91], [9.407, 1.222, 12.56], [2.524, 10.031, 13.11], [5.975, 2.677, 15.558], [9.784, 1.595, 16.952], [1.88, 4.375, 18.616], [6.19, 6.241, 15.508], [4.958, 1.244, 16.981], [4.81, 6.37, 13.681]]}, "run_times": ["melt and quench of 2 cells with the learned potential PET-MAD, 64 runs (159 atoms): 2,047 to 5,089 s each on 4 vCPUs (AMD EPYC, Intel Xeon).", "r²SCAN relaxation, 128 runs (159 atoms): 94 to 1,174 s each on 16 vCPUs (AMD EPYC, Intel Xeon).", "HSE06 single point, 4 runs (159 atoms): 416 to 817 s each on 16 vCPUs (AMD EPYC, Intel Xeon)."]}